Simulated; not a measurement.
{"material": "amorphous Si₈₅B₁₅ oxynitride with 75% N", "family": "silicate glasses and oxynitrides", "design": {"base": "Si", "second": "B", "second_percent": 15, "third": null, "third_percent": 0, "fourth": null, "fourth_percent": 0, "nitrogen": 75}, "nominal_atomic_percent": {"B": 6.25, "N": 43.75, "O": 14.58, "Si": 35.42}, "method": "One cell of this glass, which learned potentials quenched from the melt and DFT then relaxed. One cell's values scatter about the glass's. Springs kept the hot anions from pairing. So fast a quench leaves more disorder than a real glass has, and the composition may really crystallise or unmix. VASP then calculated the cells in r²SCAN+rVV10 at one k-point, without spin. A cell counts as relaxed if no force is over 0.15 eV/Å. A learned potential proposes how the ions follow a strain or a field, and directions in which it slides are pinned. That can leave one cell's modulus a fifth too high. The moduli are Voigt's averages, an upper bound. Neighbours are counted within 1.32 times the cation's usual distance to its three nearest anions, and their means are over the cations. The mean bond length averages each kind of bond's median. The formation energy is from the elements' crystals and molecules, whose runs had their own cutoff and k-meshes, with no correction. The electrons' responses are plain r²SCAN's. The spectrum is of independent electrons on a finer mesh, with the empty bands raised by HSE06's shift. Tauc's line is fitted where α is 30,000 to 200,000 per cm, and no gap is given where it ends well below the cells' lowest transitions. The index is at 633 nm, from ε∞ in a finite field, with that spectrum's dispersion.", "check_against_measurements": {"summary": "Against measurements on dense films and bulk glasses of oxides and oxynitrides, this method's mean error, and its root-mean-square error in a change, were: density 1% low and 5% (45 cases); Young's modulus 18% low and 21% (29 cases); index 1% high and 3% (34 cases); dielectric constant κ 3% low and 37% (76 cases); Tauc gap 13% low and 23% (31 cases, and 1 with no value). Over amorphous materials of all sorts, they were 1% high and 2% for 50 bond lengths, and 1% high and 13% for 53 coordination numbers. No formation energy or thermal conductivity was compared.", "properties": {"density": {"bar": "met", "least_change_taken_as_resolved": "12%"}, "Young's modulus": {"bar": "missed, with an error in a change of 21% (23% among films), against a bar of 11% and 64% for predicting no change", "least_change_taken_as_resolved": "26%"}, "refractive index": {"bar": "missed, with an error in a change of 4.1% among films, against a bar of 3.5% and 19% for predicting no change", "least_change_taken_as_resolved": "7%"}, "dielectric constant κ": {"bar": "missed, with an error in a change of 37% (45% among films), against a bar of 15% and 90% for predicting no change", "least_change_taken_as_resolved": "45%"}, "Tauc gap": {"bar": "missed, with an error in a change of 23%, against a bar of 9% and 39% for predicting no change", "least_change_taken_as_resolved": "26%"}, "mean bond length": {"bar": "missed, with an error in a change of 2.7% among films, against a bar of 2% and 22% for predicting no change", "least_change_taken_as_resolved": "4%"}, "mean coordination number": {"bar": "missed, with an error in a change of 13% (15% among films), against a bar of 10% and 69% for predicting no change", "least_change_taken_as_resolved": "17%"}}}, "atoms_in_the_cell": {"B": 6, "N": 44, "O": 15, "Si": 36}, "density_g_per_cm3": 2.934, "youngs_modulus_gpa": 230.058, "mean_coordination": 3.833, "mean_bond_length_angstrom": 1.688, "formation_energy_ev_per_atom": -1.479, "static_dielectric_constant": 7.084, "refractive_index": 1.927, "tauc_gap_ev": 4.395, "bulk_modulus_gpa": 152.26, "shear_modulus_gpa": 92.158, "electronic_dielectric_constant": 3.619, "hse06_gap_between_levels_at_gamma_ev": 3.96, "failures": [], "structure_from_the_learned_potential": {"cubic_cell_side_angstrom": 10.306, "positions_angstrom": {"B": [[6.9, 8.869, 1.813], [1.32, 0.014, 5.322], [6.579, 0.359, 6.069], [9.423, 1.091, 1.756], [8.155, 0.858, 10.008], [8.505, 0.905, 7.916]], "N": [[8.649, 9.773, 9.945], [5.189, 4.26, 2.631], [3.129, 9.449, 2.105], [8.408, 9.819, 7.39], [3.215, 4.547, 7.937], [2.139, 0.526, 4.234], [0.551, 8.212, 0.567], [0.193, 3.885, 1.664], [10.242, 0.401, 5.351], [7.505, 10.195, 5.012], [10.221, 5.445, 4.374], [6.518, 1.821, 6.348], [0.928, 2.873, 4.222], [1.924, 9.59, 6.498], [9.652, 8.0, 5.657], [5.102, 3.173, 8.335], [8.744, 7.242, 8.488], [8.697, 1.767, 0.667], [9.438, 1.863, 7.773], [8.708, 5.586, 6.57], [2.823, 1.579, 8.311], [7.721, 4.006, 1.702], [0.474, 4.119, 7.065], [2.053, 7.36, 4.791], [3.392, 2.22, 3.046], [4.474, 6.148, 9.738], [8.897, 4.279, 9.417], [7.281, 1.207, 8.908], [0.87, 2.952, 9.616], [7.116, 6.231, 0.159], [3.049, 4.132, 0.823], [6.46, 5.455, 7.954], [1.161, 0.05, 9.227], [8.989, 1.163, 3.102], [6.367, 10.065, 2.394], [5.689, 8.108, 1.374], [4.454, 6.244, 4.303], [0.488, 7.958, 2.952], [6.452, 4.538, 5.206], [6.593, 2.181, 3.657], [1.211, 6.783, 7.267], [6.19, 8.353, 8.867], [4.066, 7.755, 6.653], [8.807, 3.057, 5.159]], "O": [[5.642, 9.909, 6.741], [0.174, 0.318, 1.39], [4.894, 8.789, 4.115], [2.904, 6.996, 1.476], [9.19, 6.197, 1.699], [5.327, 2.383, 1.146], [8.225, 8.53, 1.928], [6.901, 6.189, 3.065], [2.178, 5.07, 3.13], [2.421, 1.405, 0.936], [3.659, 9.39, 8.58], [6.489, 7.175, 5.742], [1.519, 5.625, 10.067], [2.474, 4.93, 5.616], [3.366, 2.497, 5.915]], "Si": [[9.67, 4.451, 5.72], [0.051, 9.699, 10.285], [5.77, 7.25, 10.198], [4.984, 7.587, 5.199], [1.37, 4.117, 0.429], [4.943, 8.82, 7.754], [5.727, 5.287, 3.799], [7.005, 5.72, 6.346], [0.707, 4.331, 3.279], [2.536, 2.196, 4.532], [7.348, 0.659, 3.482], [4.051, 3.248, 1.856], [9.002, 3.483, 0.723], [4.85, 4.94, 8.498], [9.644, 7.735, 1.724], [1.82, 1.557, 9.728], [10.006, 3.28, 8.373], [2.323, 7.917, 6.383], [6.381, 3.088, 2.207], [2.363, 10.244, 8.012], [3.063, 5.817, 0.358], [4.821, 9.108, 2.499], [9.719, 6.961, 7.082], [7.639, 5.708, 1.702], [8.98, 9.611, 5.788], [2.628, 0.758, 2.508], [3.549, 2.879, 7.52], [0.35, 7.189, 4.453], [7.926, 8.766, 8.671], [7.907, 5.705, 9.016], [1.835, 5.154, 7.105], [1.855, 8.208, 1.818], [7.085, 2.946, 5.109], [2.82, 5.892, 4.386], [6.359, 2.173, 7.988], [9.843, 1.839, 4.463]]}}, "structure_relaxed_by_dft": {"cubic_cell_side_angstrom": 10.302, "positions_angstrom": {"B": [[6.897, 8.863, 1.803], [1.318, 0.002, 5.318], [6.574, 0.366, 6.067], [9.427, 1.095, 1.761], [8.145, 0.858, 10.016], [8.53, 0.903, 7.913]], "N": [[8.64, 9.766, 9.951], [5.187, 4.259, 2.629], [3.12, 9.446, 2.102], [8.423, 9.809, 7.4], [3.204, 4.544, 7.935], [2.138, 0.519, 4.232], [0.551, 8.211, 0.568], [0.194, 3.874, 1.67], [10.239, 0.389, 5.352], [7.508, 10.198, 5.02], [10.211, 5.445, 4.371], [6.517, 1.823, 6.351], [0.923, 2.876, 4.233], [1.927, 9.584, 6.496], [9.648, 7.992, 5.66], [5.093, 3.178, 8.325], [8.738, 7.231, 8.489], [8.694, 1.763, 0.677], [9.458, 1.859, 7.749], [8.701, 5.581, 6.572], [2.826, 1.574, 8.302], [7.714, 4.008, 1.696], [0.471, 4.123, 7.059], [2.05, 7.367, 4.783], [3.39, 2.213, 3.045], [4.462, 6.148, 9.729], [8.904, 4.279, 9.414], [7.304, 1.235, 8.903], [0.874, 2.949, 9.615], [7.106, 6.225, 0.153], [3.049, 4.135, 0.826], [6.451, 5.443, 7.949], [1.16, 0.053, 9.228], [8.99, 1.153, 3.102], [6.372, 10.064, 2.384], [5.676, 8.108, 1.364], [4.455, 6.259, 4.288], [0.484, 7.944, 2.95], [6.447, 4.539, 5.201], [6.586, 2.177, 3.653], [1.212, 6.786, 7.257], [6.188, 8.348, 8.859], [4.074, 7.756, 6.645], [8.798, 3.052, 5.156]], "O": [[5.64, 9.913, 6.747], [0.194, 0.332, 1.387], [4.893, 8.804, 4.113], [2.902, 6.998, 1.479], [9.192, 6.185, 1.689], [5.323, 2.383, 1.141], [8.22, 8.512, 1.929], [6.9, 6.194, 3.058], [2.18, 5.064, 3.135], [2.441, 1.421, 0.933], [3.646, 9.369, 8.582], [6.495, 7.174, 5.734], [1.517, 5.625, 10.063], [2.483, 4.947, 5.618], [3.358, 2.495, 5.909]], "Si": [[9.665, 4.445, 5.715], [0.051, 9.698, 10.285], [5.762, 7.246, 10.19], [4.989, 7.594, 5.191], [1.367, 4.114, 0.434], [4.94, 8.821, 7.751], [5.726, 5.292, 3.794], [7.0, 5.716, 6.344], [0.704, 4.33, 3.282], [2.531, 2.191, 4.525], [7.349, 0.656, 3.484], [4.046, 3.245, 1.858], [8.999, 3.48, 0.722], [4.835, 4.933, 8.497], [9.642, 7.726, 1.72], [1.831, 1.557, 9.724], [10.008, 3.275, 8.366], [2.329, 7.912, 6.378], [6.381, 3.087, 2.205], [2.359, 10.238, 8.011], [3.06, 5.817, 0.363], [4.822, 9.112, 2.492], [9.717, 6.955, 7.089], [7.634, 5.71, 1.694], [8.976, 9.6, 5.792], [2.616, 0.755, 2.506], [3.543, 2.877, 7.514], [0.343, 7.182, 4.453], [7.927, 8.756, 8.677], [7.902, 5.693, 9.01], [1.828, 5.156, 7.104], [1.85, 8.208, 1.822], [7.071, 2.941, 5.106], [2.824, 5.904, 4.38], [6.343, 2.168, 7.996], [9.838, 1.83, 4.468]]}}, "run_times": ["melt and quench on the learned potential PET-MAD-S 1.6 (with VASP's single points, to correct its pressure), 5 runs (96 to 103 atoms): 5,996 to 6,581 s each on 4 vCPUs (AMD EPYC).", "r²SCAN+rVV10 relaxation in VASP, 6 runs (96 to 103 atoms): 166 to 483 s each on 16 vCPUs (AMD EPYC, Intel Xeon).", "r²SCAN response to a field in VASP, 4 runs (96 to 103 atoms): 646 to 1,127 s each on 16 vCPUs (AMD EPYC).", "r²SCAN+rVV10 force constants in VASP, 4 runs (96 to 103 atoms): 278 to 650 s each on 16 vCPUs (AMD EPYC, Intel Xeon).", "r²SCAN+rVV10 elastic constants in VASP, 6 runs (96 to 103 atoms): 389 to 716 s each on 16 vCPUs (AMD EPYC, Intel Xeon).", "HSE06 levels in VASP, 4 runs (96 to 103 atoms): 82 to 117 s each on 16 vCPUs (AMD EPYC).", "r²SCAN optical spectrum in VASP, 4 runs (96 to 103 atoms): 309 to 516 s each on 16 vCPUs (AMD EPYC, Intel Xeon).", "melt and quench on the learned potential PET-MAD-S 1.6 (101 atoms): 6,963 s on 4 vCPUs (AMD EPYC)."]}